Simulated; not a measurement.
{"property": "adsorption energy beyond DFT", "adsorbate": "Hacac", "adsorbate_name": "acetylacetone (enol)", "adsorbate_formula": "C5H8O2", "surface": "Mo(110), with half a layer of O in threefold hollows (2×1)", "series": ["Adsorption of the β-diketones on Mo(110), with half a layer of O in threefold hollows (2×1), changing the end groups", "Adsorption of Hacac on metals with adsorbed O, changing the metal, with its usual cover of O", "Adsorption of Hacac on the metals, nitrides and oxides that meet in selective deposition, changing the surface"], "definition": "The energy of the slab with one adsorbate, less those of the relaxed clean slab and the free adsorbate, so that a negative one means binding. It has no zero-point, thermal or spin–orbit term.", "slab": "The slab was cut from the bulk crystal, with 4 atomic layers. The lowest 2 are held at the bulk's places. Its cell has 64 Mo and 8 O, and one adsorbate on one side, which is 0.89 per nm².", "structures": "A value beyond DFT is from single points on r²SCAN+rVV10's lattice and structures, and not at its own minimum. The structure with the adsorbate is the lowest found in which it stays whole, from poses that learned potentials proposed. 1 of its O is bonded to 2 Mo of the surface. It donates 1 hydrogen bond.", "methods": {"RPA": "Exact exchange and the RPA's correlation on PBEsol's orbitals, with PAW, cutoffs of 570 eV for the orbitals and 200 eV for the response, and the DFT code's own corrections for that cutoff and for the mesh. It takes the whole slab, without spin, in a cell 26 Å high, with a shifted 2×2 mesh, and the free adsorbate in a box. The slab has Fermi–Dirac smearing of 0.1 eV.", "the functionals": "Plane-wave PAW DFT, with a dipole correction and Gaussian smearing of 0.2 eV, extrapolated to none. r²SCAN+rVV10 relaxed the slabs at a cutoff of 570 eV with a Γ-centred 3×3 mesh. rev-vdW-DF2 and vdW-DF2 each relaxed the lowest structure and its references again, with no search of its own (so a looser form may be lower in it) and with the slab scaled to its own lattice, at 510 eV (570 for vdW-DF2). The free adsorbate is in a box, at Γ with 0.01 eV of smearing, relaxed from a conformer that the learned potential OrbMol chose. The DFT code's cutoffs are the middle of a smooth edge, and its single points have its search for lower electronic states. The slab's runs have no spin."}, "known_errors": {"beyond DFT": "This sort of face and adsorbate is unchecked against measurements. Against 16 measured energies of NH₃ and small organic molecules on Cu, Ag, Au and Pt, RPA erred by 0.12 eV (18%) on average, and missed our marks for changes between like cases; r²SCAN+rVV10 erred by 0.22 eV (31%) in the same cases. In tests of convergence alone, a finer mesh or a higher response cutoff moved the RPA by 0.01 eV (1%) on average.", "the functionals": "This sort of face wasn't checked against measurements. On others r²SCAN+rVV10 mostly bound small adsorbates too strongly, with mean errors of 23% for atoms, radicals and CO on bare metals, 31% for other molecules there and 41% on bare conducting compounds. Against the RPA on its own structures, on Cu, Ru, Mo and TiN, r²SCAN+rVV10 bound molecules more strongly by 0.42 eV on average (44%, in 38 cases), and atoms and radicals by 0.45 eV (12%, in 17). rev-vdW-DF2 did so by 21% and 13%. In 70 random cases, two searches that were at least as thorough as this one differed by over 0.05 eV in five (by up to 1.2 eV, or about 50%), and in a sixth only one of them found a minimum with the molecule whole. So a lower structure is missed in a few per cent or more. In 25 cases, 1.3 to 2 times the area moved the energy by 0.02 eV on average (1%), and 0.19 at most. On ten metallic faces two more held layers moved CO's and O's energies by 0.06 eV on average (2%), and by 0.13 at most."}, "notes": ["The pattern of O is borrowed from W(110).", "In r²SCAN+rVV10 the search also met a lower product of a reaction, so the whole adsorbate is at best metastable."], "adsorption_energy_eV": {"RPA": -1.01, "r²SCAN+rVV10": -1.28, "rev-vdW-DF2": -1.06, "vdW-DF2": -0.9}, "agreement": "All the methods agree on the sign.", "structure": {"about": "In Å, from the slab's nearest atom, with z along the outward normal.", "cell_ang": [[10.891, 0.0, 0.0], [-3.63, 10.268, 0.0], [0.0, 0.0, 29.0]], "adsorbate": ["C 3.14 2.97 2.43", "C 1.85 2.42 1.92", "O 1.86 1.89 0.74", "C 0.72 2.55 2.75", "C -0.50 1.90 2.81", "C -1.53 2.37 3.79", "O -0.90 0.86 2.16", "H 3.42 3.85 1.84", "H 3.94 2.25 2.28", "H 3.06 3.24 3.48", "H 0.88 3.25 3.56", "H -1.91 1.52 4.36", "H -1.15 3.13 4.46", "H -2.37 2.77 3.22", "H -0.34 0.55 1.37"], "nearest_atoms_of_the_slab": ["O 0.00 0.00 0.00", "Mo 3.14 1.73 -1.10", "Mo 0.55 1.71 -1.10", "O 3.66 5.18 -0.03", "O 4.62 2.64 0.00", "O -0.92 2.64 -0.02", "Mo -1.43 -0.78 -1.24", "Mo 2.22 4.40 -1.25", "Mo 1.42 -0.91 -1.16", "Mo 5.07 4.24 -1.16", "Mo -2.32 1.79 -1.22", "O 5.47 0.05 -0.02", "O 0.91 -2.53 -0.03", "Mo -0.38 4.25 -1.16"]}, "run_times": ["the RPA on PBEsol's orbitals, in the DFT code, 2 runs (72 to 87 atoms): 264 to 271 s each on one H200.", "the RPA on PBEsol's orbitals, for the free adsorbate, in the DFT code (15 atoms): 66 s on one H100."]}